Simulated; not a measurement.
{"formula": "HgS", "space_group": "P3_221", "property": "phonon spectrum", "method": {"name": "harmonic phonons by finite displacements in r²SCAN+rVV10", "program": "The DFT code for the forces and phonopy 4.13 for the dynamical matrices, with our own scripts for the force constants, their interpolation and the sums", "known_error": "In our tests of r²SCAN on insulators without moments, the highest optical frequency at Γ, without any longitudinal shift, was typically 1.3% from the measured one (91 crystals) and the entropy at 298 K 1.2% (62), with nine in ten within about 6 and 4%, but one soft polar mode was 30% too low. Those tests had phonopy's usual interpolation, and not this one, which hasn't been tested against measurement. It's least sure for the softest sound waves, which it can make too stiff or too soft, and so for the displacements, above all in layers, chains or molecules."}, "notes": ["The force constants are from frozen waves at 4 distinct wavevectors, on a superlattice that is at least 8 Å across.", "The LO–TO splitting is from Born charges and ε∞ found by perturbation theory with r²SCAN.", "The optical frequencies at Γ are without the shift of the longitudinal modes.", "The sums over the modes are given whether or not the crystal survives to each temperature, and leave out anharmonicity and thermal expansion.", "An instability between the calculated wavevectors could be missed, as could a weak one to a uniform strain.", "The Debye temperature is that of a Debye spectrum with the same mean frequency, and can lie far from the usual one, which rests on the sound waves.", "The values leave out spin–orbit coupling.", "The remaining notes are on the crystal's structure and ground state.", "The gap in r²SCAN+rVV10 is typically 20 to 30% too narrow, by our tests."], "caution": "Some of these results are doubtful; see the notes after them.", "values": {"has_imaginary_modes": false, "highest_frequency_cm-1": 358, "optical_frequencies_at_gamma_cm-1": [37, 44, 44, 45, 87, 87, 108, 110, 110, 256, 281, 281, 336, 339, 339], "highest_longitudinal_frequency_at_gamma_cm-1": 358, "frequencies_at_zone_boundary_cm-1": {"A": [22, 22, 27, 28, 42, 42, 61, 61, 94, 99, 130, 130, 262, 262, 300, 325, 353, 353], "L": [36, 38, 43, 44, 49, 52, 56, 78, 84, 139, 141, 161, 279, 296, 308, 315, 346, 352], "M": [36, 38, 40, 45, 52, 56, 56, 75, 83, 128, 149, 166, 275, 301, 303, 324, 337, 356]}, "dispersion_cm-1": {"(ζ, 0, 0)": {"ζ = 0": [0, 0, 0, 37, 44, 45, 45, 87, 89, 108, 110, 146, 256, 281, 290, 336, 339, 346], "ζ = 1/8*": [15, 16, 25, 39, 45, 45, 47, 85, 87, 112, 117, 150, 261, 284, 292, 333, 342, 344], "ζ = 1/4*": [28, 30, 38, 43, 46, 49, 55, 80, 84, 121, 131, 157, 269, 291, 297, 328, 340, 348], "ζ = 3/8*": [35, 38, 38, 45, 49, 54, 59, 75, 83, 126, 144, 163, 274, 298, 301, 325, 338, 354], "ζ = 1/2": [36, 38, 40, 45, 52, 56, 56, 75, 83, 128, 149, 166, 275, 301, 303, 324, 337, 356]}, "(ζ, ζ, 0)": {"ζ = 0": [0, 0, 0, 37, 44, 45, 45, 87, 89, 108, 110, 146, 256, 281, 290, 336, 339, 346], "ζ = 1/6*": [27, 34, 39, 44, 48, 49, 57, 79, 82, 126, 137, 156, 274, 290, 299, 327, 339, 349], "ζ = 1/4*": [35, 39, 39, 46, 52, 54, 58, 76, 78, 140, 151, 159, 283, 294, 302, 327, 335, 355], "ζ = 1/3*": [34, 40, 40, 51, 51, 52, 61, 75, 75, 149, 156, 156, 288, 297, 297, 331, 331, 356], "ζ = 1/2": [36, 38, 40, 45, 52, 56, 56, 75, 83, 128, 149, 166, 275, 301, 303, 324, 337, 356]}, "(0, 0, ζ)": {"ζ = 0": [0, 0, 0, 42, 44, 44, 45, 87, 87, 110, 110, 137, 256, 281, 281, 339, 339, 358], "ζ = 1/8*": [7, 7, 11, 40, 42, 46, 47, 81, 92, 104, 116, 136, 256, 275, 288, 335, 343, 358], "ζ = 1/4*": [13, 14, 20, 37, 38, 46, 51, 74, 95, 100, 121, 135, 257, 270, 293, 330, 347, 357], "ζ = 3/8*": [18, 21, 24, 33, 38, 45, 55, 67, 95, 99, 126, 133, 259, 265, 298, 327, 350, 355], "ζ = 1/2": [22, 22, 27, 28, 42, 42, 61, 61, 94, 99, 130, 130, 262, 262, 300, 325, 353, 353]}}, "density_of_states": {"bin_width_cm-1": 20, "percent_of_modes": [1, 15, 21, 8, 5, 1, 6, 8, 1, 0, 0, 0, 0, 5, 7, 6, 6, 9]}, "mean_frequency_cm-1": 154, "mean_frequency_by_element_cm-1": {"Hg": 70, "S": 238}, "debye_temperature_of_the_mean_frequency_K": 296, "widest_gap_cm-1": 90, "branch_groups": [{"branches": 12, "range_cm-1": [0, 166], "kinetic_energy_percent": {"Hg": 70, "S": 30}}, {"branches": 6, "range_cm-1": [256, 358], "kinetic_energy_percent": {"S": 90}}], "zero_point_energy_meV_per_atom": 28.7, "vibrational_free_energy_meV_per_atom": {"50 K": 27, "100 K": 19, "200 K": -9, "298 K": -47, "600 K": -208, "1000 K": -480}, "vibrational_entropy_J_per_K_mol_atoms": {"50 K": 9.9, "100 K": 19.6, "200 K": 33.1, "298 K": 42.1, "600 K": 58.9, "1000 K": 71.5}, "isochoric_heat_capacity_J_per_K_mol_atoms": {"50 K": 11.6, "100 K": 16.8, "200 K": 21.6, "298 K": 23.3, "600 K": 24.5, "1000 K": 24.8}, "isochoric_specific_heat_at_298_K_J_per_g_K": 0.2, "mean_on_site_force_constant_N_per_m": {"Hg": 119, "S": 125}, "rms_displacement_along_one_axis_at_298_K_Å": {"Hg": 0.138, "S": 0.125}, "rms_displacement_along_one_axis_at_0_K_Å": {"Hg": 0.042, "S": 0.056}, "rms_displacement_by_axis_at_298_K_Å": {"Hg": {"c": 0.129, "perpendicular to c": 0.142}, "S": {"c": 0.122, "perpendicular to c": 0.127}}}, "measured": ["The measured heat capacity is 24.2 J/(K·mol of atoms), at 298 K (quoted by the CRC Handbook of Chemistry and Physics, 2000).", "The measured standard entropy is 41.2 J/(K·mol of atoms), at 298 K (quoted by the CRC Handbook of Chemistry and Physics, 2000).", "The measured highest zone-centre phonon that isn't an LO mode is 342 cm⁻¹, by Raman and infrared spectroscopy (quoted by Cardona et al., arXiv:1007.2210, 2010).", "A measured heat capacity is at constant pressure, and so tends to lie above one at constant volume. It also includes any share of the spins and of the conduction electrons.", "A measured entropy includes any share of the spins and of the conduction electrons, and what expansion adds, which a value at a fixed volume leaves out.", "A measured frequency includes anharmonicity, which a harmonic one leaves out, and a mode that the measurement doesn't see can lie higher.", "Measured on HgS (phase not stated): Debye temperature 152 K (calorimetric, extrapolated to 0 K).", "Measured: heat capacity 48.4 J/(mol K) (at 298 K).", "Measured: heat capacity 48.4 J/(mol K), or 24.2 J/(K·mol of atoms) (red, 298 K).", "Measured: heat capacity 48.4 J/(mol K) (298.15 K, evaluated compilation).", "Measured: highest zone-centre phonon 342 cm⁻¹ (Raman and infrared spectroscopy).", "Measured: standard entropy 82.4 J/(mol K) (cinnabar (red), 298.15 K).", "Measured: standard entropy 82.4 J/(mol K) (298 K, red form).", "Measured: standard entropy 82.4 J/(mol K) (at 298 K)."], "structure": {"cell": {"a": 4.161, "c": 9.533}, "sites": [["Hg", "3a", 0.277, 0, "2/3"], ["S", "3b", 0.5075, 0, "1/6"]], "relaxed_in": "r²SCAN+rVV10", "starting_structure": "a measured one from the Crystallography Open Database"}, "ground_state": {"method": "r²SCAN+rVV10", "program": "dft", "energy_above_hull_meV_per_atom": 0, "magnetic_order": "none"}, "notes_on_the_results": {"notes": ["For the interpolation, each force constant, apart from the dipoles' part, which is summed by Ewald's method, is shared among its pair's periodic images, with weights that fall as the seventh power of their distance, and the shares are then adjusted to meet Born and Huang's conditions of rotational invariance and zero stress. That leaves the modes at the superlattice's own wavevectors as they were calculated.", "The zone's boundary is listed only where a wave doubles the cell. The softest mode there has 89% of its kinetic energy on Hg and 11% on S, and moves the atoms mostly perpendicular to c. Hg moves furthest.", "The displacements are rough, since they rest on long waves that slide layers, chains or molecules past one another.", "The dispersion's lines are in the reciprocal axes of the conventional cell, and run from Γ up to the wave that doubles the primitive cell. A point with * is interpolated, which is least sure for the lowest branches, and can make a real mode imaginary, or an imaginary one real. At ζ = 0 the longitudinal modes have their shift for that direction. On a superlattice under 10 Å across, a low mode with * can be off by half or more, as one was in our test of HfVGe."]}, "run_times": {"this_property": ["r²SCAN+rVV10 single point (6 atoms, 256 k-points): 11 s on 4 vCPUs (AMD EPYC).", "r²SCAN+rVV10 single point, 30 runs: from 17 s (6 atoms, 256 k-points) to 1.8 min (12 atoms, 128 k-points) on 16 vCPUs, summing to 25 min.", "r²SCAN DFPT permittivity and Born charges with their ground state (6 atoms, 144 k-points, 192-point k-mesh for the field's response in a reduced basis): 6.3 min on 4 vCPUs (Intel Xeon).", "phonopy, phonon spectrum and thermal properties from given force constants (6 atoms): 1 s on 4 vCPUs (AMD EPYC).", "phonopy, phonon spectrum and thermal properties from given force constants (6 atoms): 10 s on 1 vCPU (Intel Xeon).", "phonopy, phonon density of states from given force constants (6 atoms): 3 s on 1 vCPU (Intel Xeon).", "phonopy, phonon dispersion from given force constants (6 atoms): 1 s on 1 vCPU (Intel Xeon).", "Together these used 7.0 vCPU-hours."]}}